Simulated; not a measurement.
{"formula": "C6H12N2S2", "space_group": "P2_1/c", "property": "spin–orbit splittings at the band edges", "method": {"name": "r²SCAN with spin–orbit coupling", "program": "dft", "known_error": "In our tests on 11 semiconductors with no atom heavier than tellurium, r²SCAN's split-off energies were typically 5% under the measured ones (in Carrier and Wei, arXiv:cond-mat/0403409), while its gaps are usually too narrow, and its spin splittings have had only one test against measurement (Sakano et al., arXiv:1205.3005)."}, "notes": ["The bands, and so the gap, were made self-consistent with spin–orbit coupling, with no atom moved.", "The crystal has an inversion, which with time reversal keeps every level twofold, so no band's spins are split.", "Coordinates of k are in the reciprocal axes of the conventional cell.", "The remaining notes are on the crystal's structure and ground state.", "In a crystal of molecules, the gap in r²SCAN+rVV10 was typically 35 to 45% narrower than by G₀W₀ in our tests."], "values": {"r²SCAN_gap_without_the_coupling_eV": 4.21, "r²SCAN_gap_with_the_coupling_eV": 4.21, "valence_top_at": "Γ", "conduction_bottom_at": "near k = (0.25, 0, −0.42)", "valence_spin_splitting_meV": 0, "valence_spin_splitting_coefficient_α_eV_Å": 0, "conduction_spin_splitting_meV": 0, "conduction_spin_splitting_coefficient_α_eV_Å": 0}, "structure": {"cell": {"a": 9.479, "b": 4.847, "c": 10.156, "beta": 123.11}, "sites": [["C", "4e", 0.0391, 0.1056, 0.0662], ["C", "4e", 0.2405, 0.6196, 0.8036], ["C", "4e", 0.3609, 0.09, 0.3035], ["H", "4e", 0.0422, 0.7128, 0.9695], ["H", "4e", 0.0599, 0.1571, 0.2724], ["H", "4e", 0.2433, 0.6889, 0.248], ["H", "4e", 0.2728, 0.6673, 0.9221], ["H", "4e", 0.3859, 0.2617, 0.3834], ["H", "4e", 0.48, -0.0019, 0.3333], ["N", "4e", 0.071, 0.5016, 0.712], ["S", "4e", 0.2488, 0.2096, 0.1013]], "relaxed_in": "r²SCAN+rVV10", "starting_structure": "a measured one from the Crystallography Open Database"}, "ground_state": {"method": "r²SCAN+rVV10", "program": "dft", "energy_above_hull_meV_per_atom": 147, "magnetic_order": "none"}, "notes_on_the_results": {"notes": ["Without the coupling, neither edge is a threefold level that lies clear of the other bands, so no split-off energy is given.", "The remaining notes are on the crystal's structure and ground state.", "Its volume ends 6% smaller than in the measured structure from which it began. The calculation leaves out thermal and zero-point expansion.", "Another structure of this formula, in space group C2/c, made of separate C₆H₁₀N₂ and SH groups, lies 16 meV per atom below the crystal."]}, "run_times": {"this_property": ["r²SCAN single point, 2 runs (44 atoms): 5 s (32 k-points) and 11 s (96 k-points) on 16 vCPUs (AMD EPYC).", "r²SCAN single point with band energies, 3 runs (44 atoms, 32 k-points): from 5 s (bands at 10 k-points) to 14 s (bands at 69 k-points) on 16 vCPUs (AMD EPYC), summing to 26 s.", "r²SCAN+SOC single point with band energies (44 atoms, 32 k-points, with a search for the band edges over many further k-points): 13 s on 16 vCPUs (AMD EPYC).", "Together these used 15 vCPU-minutes."]}}